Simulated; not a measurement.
{"material": "amorphous Si₁₈Sb₁₆Te₅₂.₁Se₁₃.₉", "family": "chalcogenide glasses", "design": {"Ge": 0, "As": 0, "Sb": 16, "Si": 18, "Ga": 0, "chalcogens": {"Te": 79, "Se": 21}}, "nominal_atomic_percent": {"Si": 18, "Sb": 16, "Te": 52.14, "Se": 13.86}, "method": "One small cell of this glass, which a learned potential quenched from the melt. r²SCAN-D3 in the DFT code relaxed the atoms without spin, in a cell whose volume the potential had set, and HSE06 was run on the result. A gap lies between a cell's highest filled and lowest empty levels at Γ. The gap without tail states leaves about four orbitals per hundred atoms out of each band. The formation energy is from the elements' crystals, with no correction. The quench is many orders of magnitude faster than any real melt's, and the glass has no hydrogen or pores, so a deposited film may be denser or lighter. This composition may crystallise or unmix when it is really melted. In tests r²SCAN-D3 lowered the potential's resting cells by 20 to 75 meV/atom, so the potential's structures are approximate. No glass with Sb and without Ge was compared with measurements. In such selenides this potential has given Sb four Se at 2.72 Å, where measured Ge–Ga–Sb–Se glasses have three at 2.58 Å, so this network may be its artefact.", "check_against_measurements": "None of these values has been checked against measurements.", "atoms_in_the_cell": {"Sb": 14, "Se": 11, "Si": 15, "Te": 43}, "shows_crystalline_order": false, "formation_energy_ev_per_atom": -0.057, "r2scan_gap_ev": 0.945, "r2scan_gap_without_tail_states_ev": 1.283, "hse06_gap_ev": 1.29, "hse06_gap_without_tail_states_ev": 1.619, "relaxation": {"converged": true, "steps": 15, "energy_change_ev": -2.06, "largest_force_left_ev_per_angstrom": 0.053}, "structure_from_the_learned_potential": {"cubic_cell_side_angstrom": 14.355, "positions_angstrom": {"Sb": [[0.254, 2.425, 6.159], [10.058, 2.996, 5.04], [3.315, 3.948, 2.471], [3.761, 8.66, 2.524], [11.16, 0.639, 8.161], [10.174, 10.247, 4.536], [8.286, 4.353, 1.912], [5.177, 5.694, 13.72], [5.585, 2.206, 6.145], [7.979, 9.601, 1.267], [14.094, 2.102, 1.806], [1.821, 4.524, 12.665], [0.445, 12.282, 9.872], [9.606, 6.801, 6.971]], "Se": [[8.88, 8.822, 12.42], [13.621, 3.724, 8.223], [7.864, 1.72, 10.845], [2.483, 13.476, 1.455], [6.168, 13.747, 2.651], [13.932, 12.434, 3.805], [7.36, 12.684, 10.134], [3.287, 11.833, 4.442], [1.073, 0.642, 7.956], [1.405, 10.217, 13.912], [12.259, 10.13, 0.901]], "Si": [[8.727, 7.93, 10.307], [1.593, 11.912, 2.866], [3.954, 13.645, 3.199], [7.209, 0.371, 9.088], [13.65, 11.102, 13.687], [13.688, 3.7, 12.408], [8.31, 5.616, 10.39], [0.508, 2.257, 9.449], [10.025, 7.064, 13.384], [7.221, 14.138, 11.909], [12.469, 12.159, 2.034], [3.024, 10.129, 8.352], [6.214, 13.041, 0.466], [5.071, 7.483, 9.834], [1.519, 9.841, 1.812]], "Te": [[2.836, 6.421, 0.918], [12.281, 0.935, 5.527], [0.555, 4.354, 3.383], [12.528, 7.275, 12.929], [9.042, 4.816, 12.699], [8.556, 0.602, 6.966], [10.831, 8.333, 9.021], [3.763, 4.334, 6.761], [10.132, 7.364, 1.528], [11.64, 5.01, 3.694], [12.394, 3.676, 0.208], [7.568, 4.74, 4.657], [12.746, 5.449, 10.826], [9.536, 4.437, 8.518], [10.246, 12.696, 3.081], [3.173, 7.568, 8.173], [9.161, 11.301, 6.961], [4.118, 8.21, 12.091], [4.725, 5.849, 4.651], [13.02, 10.565, 11.328], [12.194, 6.512, 5.911], [2.034, 7.722, 4.67], [4.997, 10.812, 6.999], [6.837, 9.094, 9.016], [6.565, 7.118, 1.381], [2.109, 2.219, 0.216], [2.661, 3.308, 10.239], [3.009, 11.294, 10.59], [0.737, 10.752, 7.524], [11.51, 12.215, 8.06], [13.593, 1.365, 11.428], [1.571, 7.199, 11.444], [3.377, 1.366, 4.498], [4.958, 14.324, 13.022], [5.415, 10.673, 0.234], [9.498, 1.819, 2.573], [14.227, 8.379, 3.023], [13.168, 13.524, 0.015], [5.847, 5.076, 10.06], [8.557, 13.426, 13.919], [7.456, 9.734, 4.01], [4.816, 0.736, 8.419], [5.929, 3.18, 0.855]]}}, "structure_relaxed_by_dft": {"cubic_cell_side_angstrom": 14.355, "positions_angstrom": {"Sb": [[0.388, 2.449, 6.015], [9.835, 2.897, 5.273], [3.452, 4.033, 2.731], [3.277, 8.547, 2.615], [11.684, 14.298, 7.865], [9.843, 10.175, 4.157], [8.191, 4.863, 1.783], [4.688, 5.634, 13.65], [5.704, 2.076, 5.8], [7.67, 9.567, 1.132], [14.09, 2.268, 2.071], [1.967, 4.357, 12.422], [1.166, 12.336, 10.009], [9.647, 7.338, 7.314]], "Se": [[8.878, 8.685, 12.727], [14.025, 3.841, 8.094], [8.046, 1.583, 10.771], [2.415, 13.325, 1.341], [6.064, 13.735, 2.505], [13.839, 12.421, 3.763], [7.264, 12.611, 10.202], [3.145, 11.66, 4.32], [0.71, 0.289, 8.026], [1.15, 10.221, 13.771], [12.054, 10.415, 0.717]], "Si": [[8.754, 7.83, 10.647], [1.445, 11.798, 2.762], [3.88, 13.453, 3.077], [7.436, 0.203, 9.029], [13.521, 11.375, 13.535], [13.74, 3.68, 12.457], [8.361, 5.525, 10.591], [0.503, 2.097, 9.367], [10.184, 7.009, 13.607], [7.214, 14.119, 11.932], [12.352, 12.35, 2.002], [3.625, 10.269, 8.143], [6.085, 13.013, 0.315], [5.074, 7.368, 9.963], [1.178, 9.785, 1.668]], "Te": [[2.419, 6.282, 1.048], [12.263, 1.106, 5.312], [0.239, 4.464, 3.817], [12.626, 7.295, 13.082], [9.263, 4.708, 12.838], [8.916, 0.096, 7.032], [10.915, 8.417, 9.568], [4.28, 4.308, 6.708], [10.142, 7.383, 1.688], [11.145, 5.179, 4.227], [12.409, 3.607, 0.244], [8.033, 5.475, 4.62], [12.737, 5.531, 10.974], [9.424, 4.617, 8.507], [10.14, 12.832, 3.116], [3.443, 7.669, 8.087], [9.326, 10.764, 6.86], [3.768, 7.99, 12.119], [5.036, 5.986, 4.627], [13.002, 11.162, 11.116], [12.183, 6.875, 6.19], [1.398, 8.143, 4.696], [5.479, 11.084, 6.784], [6.942, 8.932, 9.333], [6.267, 7.098, 1.306], [2.141, 2.382, 0.612], [2.773, 2.656, 10.322], [3.711, 11.174, 10.503], [1.162, 10.937, 7.561], [11.985, 11.514, 7.25], [13.322, 1.5, 11.269], [1.265, 6.866, 11.188], [3.357, 1.186, 4.45], [4.912, 0.09, 12.932], [5.241, 10.68, 0.024], [9.756, 2.254, 2.578], [13.675, 8.5, 2.804], [13.136, 13.762, 0.056], [5.878, 5.0, 10.428], [8.502, 13.376, 13.965], [7.074, 9.901, 3.848], [5.121, 0.568, 8.076], [5.797, 3.229, 1.264]]}}, "run_times": ["a learned potential's quench at 0.5 K/ps in LAMMPS, 4 melts to a run, 4 runs (399 to 401 atoms): 5,086 to 7,477 s each on 4 vCPUs (AMD EPYC).", "a learned potential's quench of 6 small cells in LAMMPS (78 atoms): 278 s on 4 vCPUs (AMD EPYC).", "r²SCAN-D3 relaxation, 6 runs (77 to 83 atoms): 181 to 471 s each on 16 vCPUs (AMD EPYC, Intel Xeon).", "r²SCAN-D3 single point, 6 runs (77 to 83 atoms): 10 to 14 s each on 16 vCPUs (AMD EPYC, Intel Xeon).", "HSE06 single point, 6 runs (77 to 83 atoms): 31 to 53 s each on 16 vCPUs (AMD EPYC, Intel Xeon)."]}